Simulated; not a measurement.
{"formula": "W10O29", "space_group": "P2/m", "property": "surface energy and work function", "of": {"face": "(1 0 0)", "terminations": ["WO2, with O at 0.20 Å and WO at 0.43 Å beneath it as cut", "O, with O at 0.43 Å and O at 0.59 Å beneath it as cut"]}, "method": {"name": "r²SCAN on a slab", "program": "dft", "known_error": "In our r²SCAN tests, work functions were 0.2 eV too low on average and up to 0.7 (37 faces of 16 crystals), and five elements' mean surface energies within 21% of measurement; compounds' are untested."}, "notes": ["The surface stress is rough: in our test on one face of a metal, it went from 0.8 to 1.9 N/m with the mesh and the thickness.", "The cut breaks 8.9 W–O (1.77 to 2.03 Å) bonds per nm², for the two new faces together.", "The slab's two sides differ, so its energy and stress are their means, and any pair of numbers is in the order of the terminations.", "The slab's atoms weren't shaken in DFT, so any distortion that orders the orbitals at the face may have been missed. In our tests with a U on six faces whose ions have a choice of orbitals, shaking lowered two surface energies, by 12 and 23%.", "The slab is bare and stoichiometric. A learned potential (PET-OMat) chose its cut and starting positions, from which r²SCAN relaxed it, with its middle held. A reconstruction may have been missed, and no other thickness was tried.", "The values leave out spin–orbit coupling."], "caution": "Some of these results are doubtful; see the notes after them.", "values": {"mean_surface_energy_J_per_m2": 1.28, "work_function_eV": [4.66, 7.02], "mean_tensile_surface_stress_averaged_over_directions_N_per_m": 0.9, "outer_atoms_move_out_from_slab_middle_A": [{"O": {"least": 0.01, "greatest": 0.33}, "W": -0.15}, {"O": 0.44}]}, "structure": {"cell": {"a": 12.075, "b": 3.776, "c": 23.702, "beta": 94.38}, "sites": [["W", "2m", 0.0167, 0, 0.824], ["W", "2m", 0.1133, 0, 0.329], ["W", "2m", 0.1441, 0, 0.9739], ["W", "2m", 0.1767, 0, 0.6195], ["W", "2m", 0.2345, 0, 0.4856], ["W", "2m", 0.2728, 0, 0.1232], ["W", "2m", 0.308, 0, 0.7735], ["W", "2m", 0.3999, 0, 0.2755], ["W", "2m", 0.4351, 0, 0.9254], ["W", "2m", 0.4748, 0, 0.5683], ["O", "1a", 0, 0, 0], ["O", "1d", 0.5, 0, 0], ["O", "2m", 0.0359, 0, 0.6385], ["O", "2m", 0.0506, 0, 0.2591], ["O", "2m", 0.0827, 0, 0.8956], ["O", "2m", 0.1248, 0, 0.5321], ["O", "2m", 0.1254, 0, 0.1538], ["O", "2m", 0.1626, 0, 0.7909], ["O", "2m", 0.1706, 0, 0.4164], ["O", "2m", 0.2089, 0, 0.0507], ["O", "2m", 0.251, 0, 0.6869], ["O", "2m", 0.2582, 0, 0.3122], ["O", "2m", 0.2915, 0, 0.9486], ["O", "2m", 0.3209, 0, 0.5745], ["O", "2m", 0.3341, 0, 0.2061], ["O", "2m", 0.37, 0, 0.8449], ["O", "2m", 0.4013, 0, 0.4792], ["O", "2m", 0.4171, 0, 0.1029], ["O", "2m", 0.4558, 0, 0.7428], ["O", "2m", 0.4664, 0, 0.3621], ["O", "2n", 0.0193, 0.5, 0.818], ["O", "2n", 0.1127, 0.5, 0.3382], ["O", "2n", 0.1449, 0.5, 0.9733], ["O", "2n", 0.1805, 0.5, 0.6107], ["O", "2n", 0.2534, 0.5, 0.4886], ["O", "2n", 0.2703, 0.5, 0.1282], ["O", "2n", 0.3089, 0.5, 0.7661], ["O", "2n", 0.4009, 0.5, 0.2844], ["O", "2n", 0.4374, 0.5, 0.9226], ["O", "2n", 0.4737, 0.5, 0.562]], "relaxed_in": "r²SCAN", "starting_structure": "a measured one from the Crystallography Open Database", "slab": {"atoms": 78, "thickness_A": 12.0, "surface_cell": {"a": 3.78, "b": 23.7, "gamma": 90.0}}}, "ground_state": {"method": "r²SCAN", "program": "dft", "energy_above_hull_meV_per_atom": 4, "magnetic_order": "none"}, "notes_on_the_results": {"notes": ["Relaxing moves O atoms by up to 1.6 Å, so the values are of a face that has rearranged, and may no longer end as it was cut.", "In r²SCAN+U (U = 3 eV on W) the crystal is a metal. Here it's relaxed and cut without the U, which our slabs keep only for closed shells, or for magnets with a clear gap. The slab's d or f electrons may still have settled in other orbitals than the crystal's, which isn't checked directly.", "Another cut of this face gives 1.08 J/m², as the mean of its two sides.", "The remaining notes are on the crystal's structure and ground state.", "The ground state's Fermi level lies about 0.6 eV above a gap of about 1.2 eV, with 4 electrons between them for every 78 atoms."]}, "run_times": {"this_property": ["The learned potential PET-OMat, first guess at the structure, which DFT may not use (78 atoms): 28 s on 4 vCPUs (AMD EPYC).", "The learned potential PET-OMat, screening and relaxations of candidate slabs, 4 runs: from 3.3 min (at most 112 atoms, 1 face) to 16 min (at most 200 atoms, 7 faces) on 16 vCPUs, summing to 31 min.", "r²SCAN relaxation in a fixed cell, 6 runs (78 atoms, cell with vacuum): from 2.5 min (30 k-points, 11 steps) to 12 min (20 k-points, 9 steps) on 16 vCPUs, summing to 33 min.", "r²SCAN single point, 9 runs (78 atoms): from 81 s (45 k-points, cell with vacuum) to 6.5 min (270 k-points) on 16 vCPUs, summing to 29 min.", "Together these used 25 vCPU-hours.", "These runs were for 6 cuts of its faces together."]}}